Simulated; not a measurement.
{"formula": "Ba2MnTeO6", "space_group": "Fm-3m", "property": "lattice thermal conductivity", "of": {"temperature_K": 600}, "method": {"name": "the phonons' Boltzmann equation with three-phonon, four-phonon and isotope scattering but none by spins, and wave-like tunnelling between branches, on forces from r²SCAN+U", "program": "The DFT code, phono3py 4.13 and FourPhonon 1.3, with our own scripts for the force constants", "known_error": "In our test of r²SCAN near 300 K on 44 crystals that are bonded in three dimensions, it lay typically 13% above single crystals' measured values and 50% above polycrystals', and one in ten was off by a factor of 2. None of those was a metal or a magnet, or held hydrogen."}, "notes": ["The conductivity is a mean over directions, for the perfect lattice as it is at 0 K, whether or not that survives to this temperature.", "The force constants were fitted to the forces in 26 randomly displaced supercells, with Born charges found by perturbation theory with PBEsol+U, on the crystal as relaxed in that, with a U of 3.9 eV on Mn.", "The strongest bonds set the cubic forces' share, which says little of a loosely held atom.", "The carriers' medians are weighted by the heat that each mode carries, and that of the free path needn't be the product of the other two. These medians follow whichever modes still carry the heat, so more scattering can raise them.", "Branches are counted from the lowest at each wavevector.", "The phonons' mesh has 729 wavevectors, and a listed mode's share of the heat is that of all its equivalent wavevectors together. The modes nearest Γ also stand for the longer waves that the mesh misses, so their shares, and those of the lowest frequencies, depend on the mesh. The four-phonon rates are sampled at random, so the lifetime and share of a mode that is scattered mostly that way can be far off.", "Tunnelling between branches is in the conductivity, and is left out of the shares of the heat and of the medians.", "The grains' walls are taken to scatter every phonon.", "The heat capacity and the diffusivity too are the vibrations' alone.", "Wavevectors q are in the reciprocal axes of the conventional cell.", "The values leave out spin–orbit coupling.", "The remaining notes are on the crystal's structure and ground state.", "In our tests on oxides of divalent Mn or Ni, the gap in r²SCAN with a U was mostly too narrow, by up to 1.8 eV.", "r²SCAN+U can choose the wrong magnetic order, or give one to a crystal that really has none."], "values": {"conductivity_W_per_m_K": 2.8, "isotopically_pure_conductivity_W_per_m_K": 2.8, "conductivity_in_100_nm_grains_W_per_m_K": 2.3, "frequency_below_which_heat_is_carried_in_100_nm_grains_cm-1": {"50%": 80, "90%": 233}, "percent_of_heat_by_the_lowest_three_branches_in_100_nm_grains": 64, "lattice_thermal_diffusivity_mm2_per_s": 0.99, "isochoric_heat_capacity_MJ_per_m3_K": 2.81, "heat_carriers": {"median_free_path_nm": 12, "median_speed_km_per_s": 2.7, "median_lifetime_ps": 4.1, "percent_of_heat_capacity_that_carries_half_the_heat": 1.1}, "frequency_below_which_heat_is_carried_cm-1": {"50%": 72, "90%": 213}, "percent_of_heat_by_frequency_cm-1": {"0 to 50": 34, "50 to 100": 33, "100 to 150": 12, "150 to 200": 9, "200 to 250": 3, "250 to 300": 1, "300 to 350": 0, "350 to 400": 1, "400 to 450": 2, "over 450": 4}, "percent_of_heat_by_branch": {"1": 19, "2": 21, "3": 30, "4": 1, "5": 1, "6": 3, "7 to 30": 25}, "modes_that_carry_the_most_heat": [{"branch": 3, "at": "q = (1/9, 1/9, 1/9)", "equivalent_wavevectors": 8, "frequency_cm-1": 46, "speed_km_per_s": 5.7, "lifetime_ps": 13, "percent_of_heat": 10.2}, {"branch": 3, "at": "q = (1/3, 1/9, 1/9)", "equivalent_wavevectors": 24, "frequency_cm-1": 80, "speed_km_per_s": 4.7, "lifetime_ps": 4.9, "percent_of_heat": 5.5}, {"branch": 3, "at": "q = (2/9, 2/9, 0)", "equivalent_wavevectors": 12, "frequency_cm-1": 71, "speed_km_per_s": 5.0, "lifetime_ps": 6.7, "percent_of_heat": 4.6}, {"branch": 3, "at": "q = (2/9, 0, 0)", "equivalent_wavevectors": 6, "frequency_cm-1": 48, "speed_km_per_s": 5.1, "lifetime_ps": 7.8, "percent_of_heat": 3.4}, {"branch": 2, "at": "q = (2/9, 0, 0)", "equivalent_wavevectors": 6, "frequency_cm-1": 31, "speed_km_per_s": 3.4, "lifetime_ps": 15, "percent_of_heat": 2.8}, {"branch": 1, "at": "q = (2/9, 0, 0)", "equivalent_wavevectors": 6, "frequency_cm-1": 31, "speed_km_per_s": 3.4, "lifetime_ps": 15, "percent_of_heat": 2.8}, {"branch": 1, "at": "q = (1/3, 1/9, 1/9)", "equivalent_wavevectors": 24, "frequency_cm-1": 46, "speed_km_per_s": 3.0, "lifetime_ps": 5.9, "percent_of_heat": 2.7}, {"branch": 2, "at": "q = (1/3, 1/9, 1/9)", "equivalent_wavevectors": 24, "frequency_cm-1": 49, "speed_km_per_s": 3.0, "lifetime_ps": 6.2, "percent_of_heat": 2.7}], "heat_capacity_weighted_anharmonic_linewidth_percent_of_frequency": 3.6, "cubic_forces_at_classical_thermal_displacements_percent_of_harmonic": 25, "four_phonon_percent_of_heat_carrying_phonons_scattering": 20, "tunnelling_percent_of_conductivity": 10}, "structure": {"cell": {"a": 8.233}, "sites": [["Ba", "8c", 0.25, 0.25, 0.25], ["Mn", "4a", 0, 0, 0], ["Te", "4b", 0.5, 0.5, 0.5], ["O", "24e", 0.264, 0, 0]], "relaxed_in": "r²SCAN+U (U = 1.7 eV on Mn)", "starting_structure": "a measured one from the Crystallography Open Database"}, "ground_state": {"method": "r²SCAN+U", "program": "dft", "energy_above_hull_meV_per_atom": 0, "magnetic_order": "antiferromagnetic"}, "notes_on_the_results": {"notes": ["The forces are those of the antiferromagnetic state that was calculated, at 0 K. Its spins then have less symmetry than the crystal, so the fit averages the force constants over their domains, and misses the harmonic forces by 1.0%. Heat that the spins carry is left out, and so is their scattering of phonons. That scattering would lower the lattice's part, above all where the spins are disordered. In our test at 300 K, MnF₂, MnO and MnTe, and NiO and Fe₂O₃ with a U, came out at 0.7 to 1.4 times their measured conductivities, but Cr₂O₃ at 3.4 times.", "The conductivity would be 34% higher without four-phonon scattering, and 1% lower in the relaxation-time approximation.", "Our own correction for the longest sound waves, which phono3py's mesh samples poorly, gives 12% of the conductivity.", "Tunnelling isn't calculated again for the mean values without four-phonon scattering, with one isotope of each element and in grains, but is held at 0.28 W/(m K).", "By the fitted force constants, the lowest optical mode at Γ is 111 cm⁻¹, with 100% of its kinetic energy on O; and the lowest mode of the waves that double the cell, at L, is 83 cm⁻¹, moving the atoms mostly across the wavevector, with 67% of its kinetic energy on Ba, 21% on Te and 12% on O.", "A separate calculation of its harmonic spectrum, by frozen waves, found no imaginary mode at its own wavevectors."]}, "run_times": {"this_property": ["Drawing of randomly displaced supercells: 1 s on 4 vCPUs (Intel Xeon).", "r²SCAN+U single point, 30 runs (spin-polarised): from 19 s (60 atoms, 2×2×2 k-mesh) to 95 s (100 atoms, 12 k-points) on 16 vCPUs (AMD EPYC), summing to 22 min.", "PBEsol+U single point, 2 runs (20 atoms, spin-polarised): 10 s (36 k-points) and 22 s (150 k-points) on 4 vCPUs (AMD EPYC).", "PBEsol+U relaxation (20 atoms, 36 k-points, spin-polarised, 5 steps): 17 s on 4 vCPUs (AMD EPYC).", "PBEsol+U single point with band energies, 2 runs (20 atoms, 150 k-points, spin-polarised): 13 s (bands at 20 k-points) and 19 s (bands at 65 k-points) on 16 vCPUs (AMD EPYC).", "PBEsol+U DFPT permittivity and Born charges with their ground state (20 atoms, 96 k-points, 384-point k-mesh for the field's response in a reduced basis, spin-polarised): 3.7 min on 16 vCPUs (AMD EPYC).", "phono3py and FourPhonon, phonon Boltzmann transport with three-phonon scattering and randomly sampled four-phonon processes, after a fit of force constants to given forces (10 atoms, 729 three-phonon q-points): 38 s on 16 vCPUs (Intel Xeon).", "Together these used 7.2 vCPU-hours."]}}